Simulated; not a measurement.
{"formula": "SrSeO4", "space_group": "P2_1/c", "property": "point defect", "of": {"defect": "Ba on Sr's site"}, "method": {"name": "HSE06 supercell at one k-point, with the atoms held where r²SCAN left them after a search in PBEsol, and corrected for its size", "program": "VASP 6.6.1, with our DFT code for the band gap and the permittivities, and pydefect 0.10.1 for the correction"}, "notes": ["Charges from +2 to −2 were calculated, in a supercell of 72 atoms whose images lie 10.1 Å apart. There, at one mean-value k-point, away from Γ, VASP relaxed 18 defect structures with PBEsol, and then, with r²SCAN, the best at each charge that the defect held. A relaxation stops, often at its first step in the second functional, once it is predicted to gain under 4 meV more in the first or 8 meV in the second, and that gain is counted. One that runs out of steps may have up to 50 meV left. The size correction (after Kumagai and Oba) uses a static permittivity of 7.4 to 9.6 by axis.", "An electron that might trap itself beside it wasn't sought.", "The remaining notes are on the crystal's structure and ground state.", "The gap in r²SCAN is typically 20 to 30% too narrow, by our tests."], "caution": "Some of these results are doubtful; see the notes after them.", "structure": {"cell": {"a": 6.871, "b": 7.355, "c": 8.665, "beta": 127.03}, "sites": [["Sr", "4e", 0.1787, 0.1567, 0.2795], ["Se", "4e", 0.3085, 0.665, 0.1935], ["O", "4e", 0.1165, 0.6621, 0.6148], ["O", "4e", 0.1913, 0.5047, 0.2469], ["O", "4e", 0.3287, 0.6099, 0.0194], ["O", "4e", 0.4108, 0.2152, 0.1241]], "relaxed_in": "r²SCAN", "starting_structure": "a measured one from the Crystallography Open Database"}, "values": {"stable_charges": null, "transition_levels": null}, "ground_state": {"method": "r²SCAN", "program": "our DFT code", "energy_above_hull_meV_per_atom": 0, "magnetic_order": "none"}, "notes_on_the_results": {"notes": ["VASP then ran HSE06 on five of the defect's structures and on the perfect cell, with the atoms held. Those are the states that were stable in r²SCAN or might become so, and the hybrid hasn't tested any other charge. The valence-band top is the perfect cell's highest level, moved by r²SCAN's step from its k-point to the true top, and the gap of 6.0 eV is HSE06's by our DFT code.", "Its levels in HSE06 aren't settled, since the study in r²SCAN, with self-interaction taken out, traps a hole on it, and the hybrid binds it less than that study does, and by under 0.6 eV if at all, on a structure from that study.", "Counting from the valence-band top, the study from r²SCAN's energies, in the same gap, has (+1/0) at 1.07 eV; (0/−2) at 5.28 eV. That study's energy at a charge of +1 isn't plain r²SCAN's, whose self-interaction tends to spread a carrier. The trapped hole's energy is taken from its orbital, as calculated in the same structure without that carrier. Not all of that study's levels are settled.", "These further numbers aren't settled. By HSE06's own states, at +2, +1, 0, −1 and −2, (+2/+1) lies 0.34 eV above the valence-band top, (+1/0) lies 0.41 eV above the valence-band top and (0/−2) lies 0.51 eV below the conduction-band bottom."], "on_the_method": {"known_error": "This sort of defect wasn't checked systematically, but donors' levels deeper than 0.1 eV were 0.3 eV from measured ones on average, and anion vacancies' 0.5 eV."}}, "run_times": {"this_property": ["Our DFT code, r²SCAN single point (24 atoms, 36 k-points): 11 s on 4 vCPUs (AMD EPYC).", "Our DFT code, HSE06 single point with band energies (24 atoms, 20 k-points, bands at 1 k-point): 1.7 min on 16 vCPUs (Intel Xeon).", "Our DFT code, r²SCAN single point with band energies (24 atoms, 60 k-points, bands at 4 k-points): 24 s on 4 vCPUs (Intel Xeon Platinum 8488C).", "Our DFT code, r²SCAN DFPT Γ-point phonons, permittivity and Born charges with their ground state (24 atoms, 36 k-points, further k-points of its own for the field's response): 53 s on 16 vCPUs (AMD EPYC).", "pydefect, finite-size charge corrections, 29 runs: 2 to 7 s each on 4 vCPUs, summing to 1.9 min.", "Its runs, timed or not, include those on the perfect crystal, and the semilocal search for the defect's structures."]}}